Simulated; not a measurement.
{"formula": "Li2ThTe3", "space_group": "C2/m", "property": "electric field gradients and quadrupole couplings", "method": {"name": "r²SCAN+rVV10", "program": "dft", "known_error": "In our tests on 74 crystals, 83 quadrupole couplings of various elements lay typically 10% from the measured ones, and within 25% four times in five, though small ones can be far off."}, "notes": ["The gradients are for atoms at rest. Vzz is the tensor's principal value of largest size. A coupling is the size of eQVzz/h, for the isotope's tabulated quadrupole moment Q (Stone, IAEA, INDC(NDS)-0833, 2021). A site's number counts its element's sites in the structure's order.", "Spin–orbit coupling is left out, which can move the gradients at and beside Th and Te. In our tests it moved some heavy elements' by next to nothing, and Bi's in Bi₂Se₃ by over half.", "We haven't compared a gradient at Th with measurement, so the known error doesn't cover it.", "The remaining notes are on the crystal's structure and ground state.", "The gap in r²SCAN+rVV10 is typically 20 to 30% too narrow, by our tests.", "With spin–orbit coupling a gap in r²SCAN+rVV10 is usually too narrow, so it needn't be nearer the real one than the gap without."], "caution": "Some of these results are doubtful; see the notes after them.", "structure": {"cell": {"a": 7.617, "b": 13.203, "c": 7.439, "beta": 109.97}, "sites": [["Li", "2a", 0, 0, 0], ["Li", "2d", 0, 0.5, 0.5], ["Li", "4g", 0, 0.3274, 0], ["Th", "4h", 0, 0.1661, 0.5], ["Te", "4i", 0.2534, 0, 0.7603], ["Te", "8j", 0.2507, 0.3341, 0.7562]], "relaxed_in": "r²SCAN+rVV10", "starting_structure": "a calculated one, made by putting other elements into a structure from the Materials Project or the Crystallography Open Database and relaxing it with the learned potential PET-OMat"}, "values": {"sites": {"Li1": {"Vzz_1e21_V_per_m2": -0.03, "asymmetry": 0.15, "Vzz_axis": "towards a neighbouring Te", "isotope": "7Li", "quadrupole_coupling_size_MHz": 0.029, "highest_NQR_line_MHz": 0.014}, "Li2": {"Vzz_1e21_V_per_m2": 0.006, "asymmetry": 0.43, "Vzz_axis": "along c", "isotope": "7Li", "quadrupole_coupling_size_MHz": 0.0056, "highest_NQR_line_MHz": 0.0029}, "Li3": {"Vzz_1e21_V_per_m2": 0.012, "asymmetry": 0.09, "Vzz_axis": "towards a neighbouring Te", "isotope": "7Li", "quadrupole_coupling_size_MHz": 0.012, "highest_NQR_line_MHz": 0.006}, "Th": {"Vzz_1e21_V_per_m2": 2.31, "asymmetry": 0.22, "isotope": "229Th", "quadrupole_coupling_size_MHz": 173, "highest_NQR_line_MHz": 51.5}, "Te1": {"Vzz_1e21_V_per_m2": 2.52, "asymmetry": 0.98}, "Te2": {"Vzz_1e21_V_per_m2": 2.62, "asymmetry": 0.72}}}, "ground_state": {"method": "r²SCAN+rVV10", "program": "dft", "energy_above_hull_meV_per_atom": 12, "magnetic_order": "none"}, "notes_on_the_results": {"notes": ["Where the asymmetry is near 1, Vzz's sign and axis say little."]}, "run_times": {"this_property": ["r²SCAN+rVV10 single point with electric field gradients (12 atoms, 5×5×5 k-mesh): 14 s on 16 vCPUs (Intel Xeon)."]}}